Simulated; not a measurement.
{"formula": "SrCa6La", "space_group": "C2/m", "property": "relaxed structure and formation energy", "method": {"name": "r²SCAN", "program": "dft", "known_error": "On alloys and other crystals with few anions or none in our tests, it missed measured formation enthalpies by 0.05 eV per atom and volumes by 1.5% on average. Its competing phases and elements may have used any of our builds. Put on one zero, their energies agreed within 0.13 meV per atom in nine of ten, but about one magnetic run in fifty ended in another state."}, "notes": ["A learned potential took the relaxation's first steps, and DFT finished it. No distortion of lower symmetry was looked for, except any that an order of spins or orbitals brings, so the crystal may be unstable against one.", "The hull is built from a list of measured and predicted phases of these elements, in the same method. Most of those were relaxed by a learned potential and then loosely by DFT, which in a few left the potential's cell as it was.", "The states at the Fermi level are averaged over about 0.1 eV.", "A label such as Ca1 counts that element's sites, in the structure's order.", "Our list of phases has no other structure of this formula, so none was compared.", "r²SCAN can give a metal moments that are too large, or that the real one lacks, and can choose the wrong order."], "caution": "Some of these results are doubtful; see the notes after them.", "structure": {"cell": {"a": 12.597, "b": 5.692, "c": 11.073, "beta": 115.94}, "sites": [["Sr", "2a", 0, 0, 0], ["Ca", "4i", 0.2469, 0, 0.8649], ["Ca", "4i", 0.2527, 0, 0.3846], ["Ca", "4i", 0.4976, 0, 0.2587], ["La", "2c", 0, 0, 0.5]], "relaxed_in": "r²SCAN", "before_relaxation": {"source": "a calculated one from the Alexandria database", "space_group": "C2/m", "cell": {"a": 12.213, "b": 5.726, "c": 11.001, "beta": 116.78}, "sites": [["Sr", "2a", 0, 0, 0], ["Ca", "4i", 0.2481, 0, 0.8673], ["Ca", "4i", 0.2527, 0, 0.3817], ["Ca", "4i", 0.4968, 0, 0.2566], ["La", "2c", 0, 0, 0.5]]}}, "values": {"formation_energy_eV_per_atom": 0.043, "energy_above_hull_meV_per_atom": 45, "cohesive_energy_eV_per_atom": 2.24, "band_gap_eV": 0.0, "states_at_fermi_level_per_eV_per_atom": 0.9, "unenhanced_sommerfeld_coefficient_mJ_per_K2_per_mol_of_atoms": 2.12, "density_g_per_cm3": 2.17, "volume_Å3_per_atom": 44.62, "magnetic_order": "antiferromagnetic", "kind_of_order_is_decided_in_this_method": true, "net_moment_μB_per_formula_unit": 0.0, "dimensions_of_bonding": 3, "is_polar": false, "nearest_neighbours_Å": {"Ca–Ca": 3.82, "Ca–La": 3.87, "Sr–Ca": 4.0}, "neighbours": {"Sr": "12 Ca (2 at 4.00, 4 at 4.04 and 6 at 4.05 Å) [cuboctahedron]", "Ca1": "1 La at 3.87 Å, 8 Ca at 3.97 to 4.12 Å and 3 Sr (1 at 4.00 and 2 at 4.04 Å) [cuboctahedron]", "Ca2": "8 Ca at 3.82 to 4.06 Å, 3 La (1 at 3.91 and 2 at 3.99 Å) and 1 Sr at 4.05 Å [cuboctahedron]", "Ca3": "8 Ca at 3.82 to 4.12 Å, 2 La at 3.89 Å and 2 Sr at 4.05 Å [cuboctahedron]", "La": "12 Ca at 3.87 to 3.99 Å [cuboctahedron]"}, "lowest_mixture_of_other_formulas": [{"formula": "Ca", "share_of_atoms": 0.688}, {"formula": "Sr2Ca", "space_group": "P-3m1", "share_of_atoms": 0.188, "formation_energy_eV_per_atom": -0.01, "structure_is_from": "our own calculations"}, {"formula": "La", "share_of_atoms": 0.125}], "energy_above_that_mixture_meV_per_atom": 45}, "notes_on_the_results": {"notes": ["The formation energy is relative to fcc Sr (ferromagnetic in r²SCAN, unlike the real metal; the moments lower that metal by about 8 meV per Sr atom), fcc Ca and double hcp La.", "In its magnetic order, a distortion strains the crystal by up to 0.4% and shifts atoms by up to 0.02 Å, which is averaged out in the structure that is given."]}, "run_times": {"relaxation_and_ground_state": ["The learned potential PET-MAD, first guess at the structure, which DFT may not use (8 atoms): 17 s on 4 vCPUs (AMD EPYC).", "r²SCAN single point, 2 runs (8 atoms): 15 s (144 k-points, light settings) and 17 s (30 k-points, spin-polarised) on 4 vCPUs (AMD EPYC).", "r²SCAN single point, 20 runs (spin-polarised, light settings): from 13 s (8 atoms, 144 k-points) to 2.5 min (32 atoms, 48 k-points) on 16 vCPUs (AMD EPYC), summing to 10 min.", "r²SCAN relaxation, 6 runs (spin-polarised): from 20 s (8 atoms, 120 k-points, 2 steps) to 1.8 min (16 atoms, 72 k-points, 7 steps) on 16 vCPUs (AMD EPYC), summing to 7.9 min.", "r²SCAN single point with band energies (16 atoms, 140 k-points, bands at 214 k-points, spin-polarised): 2.6 min on 16 vCPUs (AMD EPYC).", "Together these used 5.6 vCPU-hours."]}}